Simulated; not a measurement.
{"formula": "TlTiO(PO4)", "space_group": "Pna2_1", "property": "the electronic and static permittivities, Born charges and optical vibrations at Γ", "method": {"name": "the dielectric response, starting from the crystal as relaxed in r²SCAN+D3", "program": "our DFT code", "run_in": "r²SCAN+D3", "as_run": ["Our DFT code calculated the response to a field and the vibrations at Γ by perturbation theory in r²SCAN+D3, for the relaxed crystal."], "by_quantity": ["birefringence: r²SCAN+D3, of the electrons alone, at long wavelengths; in size", "refractive index: r²SCAN+D3, of the electrons alone, at long wavelengths"], "in_general": "Perturbation theory gives the electronic permittivity and, except in most magnets, the Born charges. Where it can't take the ground state's functional, another stands in. Harmonic vibrations give the ions' part. Against measurements, r²SCAN's electronic permittivity was typically 5% off (HSE06's 2%), at worst 31% high or 66% low, and the top frequency 3%. Across 120 crystals, r²SCAN's static permittivity was typically 4% off below 20, and 21% above. Our DFT code gives the electrons' response and force constants. A repeat uses VASP. Our own scripts take slopes where runs give only forces or Berry phases, impose symmetry and sum rules, find the modes, and apply Gonze and Lee's formulas."}, "notes": ["Our DFT code calculated the response to a field and the vibrations at Γ by perturbation theory in r²SCAN+D3, for the relaxed crystal."], "caution": "Some of these results are doubtful; see the notes after them.", "structure": {"cell": {"a": 12.956, "b": 6.5, "c": 10.528}, "sites": [["Tl", "4a", 0.1025, 0.1864, 0], ["Tl", "4a", 0.119, 0.7818, 0.2517], ["Ti", "4a", 0.129, 0.4951, 0.5756], ["Ti", "4a", 0.2469, 0.76, 0.8246], ["P", "4a", 0.0002, 0.3344, 0.3201], ["P", "4a", 0.1813, 0.0012, 0.568], ["O", "4a", 0.0131, 0.5379, 0.6972], ["O", "4a", 0.013, 0.4783, 0.4339], ["O", "4a", 0.0958, 0.8032, 0.8392], ["O", "4a", 0.0979, 0.2018, 0.3019], ["O", "4a", 0.1145, 0.1907, 0.5962], ["O", "4a", 0.1158, 0.8106, 0.5385], ["O", "4a", 0.2205, 0.4597, 0.4381], ["O", "4a", 0.223, 0.5465, 0.6934], ["O", "4a", 0.2473, 0.4586, 0.1824], ["O", "4a", 0.2471, 0.5424, 0.953]], "relaxed_in": "r²SCAN+D3", "starting_structure": "a measured one from the Crystallography Open Database"}, "values": {"electronic_permittivity": 4.24, "static_permittivity": 25.4, "refractive_index": 2.059, "birefringence": 0.076, "lowest_optical_vibration_at_Γ_in_cm⁻¹": 27, "highest_vibration_at_Γ_without_the_longitudinal_shift_in_cm⁻¹": 1105, "highest_vibration_at_Γ_with_the_longitudinal_shift_in_cm⁻¹": 1111}, "notes_on_the_results": {"notes": ["Electronic permittivity ε∞, with the ions held: 4.09 along a, 4.22 along b and 4.41 along c, with a mean of 4.24. Well below the gap and above the vibrations, the mean gives a refractive index of 2.059, and the birefringence is 0.076.", "Born charges in e, as means over directions, with their range over an element's sites: Tl +1.85 to +1.86, Ti +5.78 to +6.07, P +4.25 to +4.39, O −2.94 to −2.13.", "Static permittivity, with the ions free and the cell held: 18.2 along a, 22.1 along b and 35.7 along c, with a mean of 25.4. Of the 21.1 that the ions add to the mean, 2.85 comes from the vibration at 178 cm⁻¹ (kinetic energy 49% Ti and 45% O) and 1.73 from that at 44 cm⁻¹ (62% Tl, 20% O and 11% Ti). The lowest vibration that adds 0.1 or more is at 30 cm⁻¹ (98% Tl), and adds 0.13. The polar vibrations' mean frequency, weighted by what each adds and taken over inverse squares, is 82 cm⁻¹.", "Optical vibrations at Γ, without the longitudinal shift, run from 27 to 1105 cm⁻¹, and number 189. The lowest one's kinetic energy is 98% Tl, and the highest one's 64% O and 35% P. With the field that a long polar wave brings, the highest frequency in any direction is 1111 cm⁻¹."], "on_the_method": {"caveats": ["D3's coefficients change steeply with this crystal's size, which may have given it a false cell, energy, modulus or magnetic order."]}}, "run_times": {"this_calculation": ["Our DFT code, r²SCAN+D3 DFPT Γ-point phonons, permittivity and Born charges with their ground state (64 atoms, 12 k-points, 96-point k-mesh for the field's response in a reduced basis): 2.4 h on 16 vCPUs (Intel Xeon)."]}}